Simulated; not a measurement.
{"material": "amorphous Ge₆Se₉₄", "nominal_atomic_percent": {"Ge": 6.0, "Se": 94.0}, "how_its_cells_were_made": "A learned potential (a NEP) cooled 6 melts of about 100 atoms (starting temperature 1200 K) at 0.7 K/ps, under 0.3 GPa, and another, PET-MAD, annealed them. VASP, in r²SCAN+rVV10 without spin, then relaxed each glass's atoms and volume at 0 K. The melts were cooled under a load, which was chosen to bring six trial glasses near their measured densities. So fast a quench leaves more disorder than a real glass has, and the composition may really crystallise or unmix.", "cell": "Number 3 of 6. One cell's values scatter about the glass's.", "atoms_in_the_cell": {"Ge": 6, "Se": 94}, "structure": {"method": "A learned potential's quench, last relaxed in r²SCAN+rVV10 by our DFT code.", "cubic_cell_side_angstrom": 14.638, "positions_angstrom": {"Ge": [[11.84, 2.2, 1.29], [11.78, 7.22, 11.48], [4.42, 0.23, 7.97], [10.22, 14.23, 7.76], [6.74, 1.3, 10.55], [9.83, 11.35, 5.88]], "Se": [[11.16, 5.69, 4.1], [11.51, 9.03, 9.89], [4.77, 9.1, 6.74], [13.52, 5.73, 10.85], [9.0, 4.52, 8.18], [1.94, 4.12, 12.89], [12.57, 0.88, 14.04], [8.07, 10.49, 10.22], [9.17, 11.39, 0.25], [9.76, 4.12, 12.02], [2.3, 10.8, 8.24], [9.43, 2.94, 6.6], [6.05, 3.51, 13.53], [11.12, 4.4, 0.77], [1.76, 2.95, 4.91], [11.35, 12.2, 14.35], [0.14, 10.57, 8.95], [12.72, 2.23, 11.04], [8.99, 9.19, 14.18], [1.79, 11.69, 2.77], [9.15, 1.39, 10.62], [12.55, 8.0, 13.61], [13.7, 9.91, 12.84], [9.77, 13.83, 10.08], [10.38, 0.73, 2.48], [7.25, 11.54, 3.41], [4.92, 8.34, 8.97], [5.2, 4.97, 11.82], [1.49, 0.24, 2.11], [6.56, 7.93, 5.76], [6.48, 6.81, 12.54], [7.26, 4.81, 4.4], [12.84, 1.98, 4.66], [4.12, 7.22, 2.97], [10.18, 9.0, 6.13], [8.47, 2.98, 3.48], [2.16, 0.73, 4.37], [9.08, 4.08, 14.27], [2.14, 12.47, 6.47], [2.96, 12.6, 14.05], [6.42, 12.21, 12.96], [5.61, 1.34, 12.71], [0.94, 8.81, 11.82], [10.84, 6.17, 7.73], [5.98, 13.94, 9.55], [1.94, 6.17, 9.53], [12.13, 14.57, 3.84], [9.59, 6.35, 11.28], [0.51, 12.58, 11.61], [13.59, 0.57, 9.53], [4.38, 13.07, 6.35], [7.04, 6.25, 2.56], [6.37, 13.13, 1.99], [13.7, 9.11, 7.31], [0.72, 7.79, 6.41], [12.15, 5.11, 6.19], [1.98, 2.75, 9.14], [1.34, 14.08, 13.34], [0.31, 10.75, 1.25], [11.62, 12.44, 7.02], [6.95, 2.08, 1.94], [11.3, 1.7, 7.49], [4.22, 6.12, 8.92], [8.23, 8.62, 7.35], [8.47, 8.07, 2.95], [12.79, 10.59, 2.23], [10.29, 10.65, 11.05], [6.63, 10.04, 12.0], [10.63, 14.33, 13.54], [13.72, 2.89, 2.61], [5.52, 2.15, 7.12], [2.9, 2.64, 11.36], [0.61, 3.01, 14.46], [13.07, 13.39, 10.94], [5.61, 0.49, 3.03], [2.18, 9.88, 4.37], [1.95, 7.76, 13.61], [1.83, 7.94, 3.16], [0.73, 5.74, 7.57], [3.75, 4.98, 2.43], [12.97, 6.7, 3.05], [9.63, 11.8, 3.53], [7.85, 11.96, 7.02], [10.09, 7.99, 1.26], [3.83, 9.13, 14.15], [8.25, 14.23, 6.44], [12.37, 4.08, 9.59], [3.9, 3.89, 4.53], [13.13, 8.92, 3.88], [4.41, 13.03, 12.14], [5.33, 7.4, 14.55], [2.51, 1.8, 0.77], [5.84, 3.15, 9.26], [2.14, 0.46, 8.7]]}}, "density": {"method": "The volume that VASP's r²SCAN+rVV10 gave after the learned potential's quench.", "known_error": "It was about 4% under the measured density in 32 chalcogenide glasses and films.", "g_per_cm3": 4.16}, "thermal_conductivity": {"method": "Calculated by the harmonic theory of Allen and Feldman, in r²SCAN+rVV10 without spin, by our plane-wave PAW DFT code. That relaxed the cell's atoms again at its volume, to 0.003 eV/Å, and found its force constants by perturbation theory, at 300 eV and Γ. They were interpolated to 4×4×4 wavevectors, with the long-ranged forces of the Born charges. A mode's diffusivity sums its couplings to the others by the heat flux, and we gave that sum's delta function a Gaussian's standard deviation of 0.35 meV, which is four spacings of the lower half of the modes. The modes have Bose–Einstein statistics, and the structure is frozen at every temperature. Anharmonicity, the long free paths of sound waves, any electrons' heat and a film's interfaces are left out.", "known_error": "It usually reads low, and it failed its check on changes. For about 35 chalcogenide glasses and films at room temperature, it gave a median of about 0.75 of the measured value, and 0.6 to 1.15 for eight in ten. Most bulk selenides read about 0.7, as did Ge₂Sb₂Te₅, the best-measured film, while one laboratory's films and two Te-rich glasses mostly read high. It followed the changes among bulk Ge–Ga–Se glasses, but among like tellurides it did worse than assuming none. Other temperatures are unchecked, and many such glasses soften or crystallise below 600 K.", "at_300_k_w_per_m_k": 0.134, "along_x_y_and_z_at_300_k_w_per_m_k": [0.129, 0.16, 0.113], "by_temperature_w_per_m_k": {"100 K": 0.124, "150 K": 0.13, "200 K": 0.132, "250 K": 0.133, "300 K": 0.134, "400 K": 0.135, "500 K": 0.135, "600 K": 0.135}}, "dielectric_response": {"method": "Perturbation theory in r²SCAN+rVV10 by our DFT code, on one shifted k-point, with the ions' part from the harmonic modes at Γ. One soft mode can dominate that part in a cell.", "known_error": "These weren't checked against measurements, and defect levels in a quenched cell's gap can inflate them. In 99 chalcogenide cells the electronic constant was a median 6% above that of a method in VASP, and the static one 9%. In this cell, the program warned that the k-points may be too few for this response.", "electronic_dielectric_constant": 7.27, "static_dielectric_constant": 8.71, "mean_born_charges_e": {"Ge": 2.24, "Se": -0.14}}, "run_times": ["r²SCAN+rVV10 relaxation, perturbation theory with a field and Allen–Feldman sums in our DFT code (100 atoms): 1,357 s on 16 vCPUs (AMD EPYC)."]}